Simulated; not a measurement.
{"formula": "ReO2F3", "space_group": "P2_1/c", "property": "phonon spectrum", "method": {"name": "harmonic phonons by finite displacements in r²SCAN+rVV10", "program": "The DFT code for the forces and phonopy 4.13 for the interpolation, with our own scripts for the force constants and sums", "known_error": "In our tests of r²SCAN on insulators without moments, the highest optical frequency at Γ, without any longitudinal shift, was typically 1.3% from the measured one (91 crystals) and the entropy at 298 K 1.2% (62), with nine in ten within about 6 and 4%, but one soft polar mode was 30% too low."}, "notes": ["The force constants are from frozen waves at 8 distinct wavevectors, on a superlattice that is at least 9 Å across.", "The LO–TO splitting is from Born charges and ε∞ found by perturbation theory with r²SCAN.", "The optical frequencies at Γ are without the shift of the longitudinal modes.", "The sums over the modes are given whether or not the crystal survives to each temperature, and leave out anharmonicity and thermal expansion.", "An instability between the calculated wavevectors could be missed, as could a weak one to a uniform strain.", "The Debye temperature is that of a Debye spectrum with the same mean frequency, and can lie far from the usual one, which rests on the sound waves.", "The dispersion's lines are in the reciprocal axes of the conventional cell, and run from Γ up to the wave that doubles the primitive cell. A point with * is interpolated, which is least sure for the lowest branches, and can make a real mode imaginary. At ζ = 0 the longitudinal modes have their shift for that direction. On a superlattice under 10 Å across, a low mode with * can be off by half or more, as one was in our test of HfVGe.", "Wavevectors q are in the reciprocal axes of the conventional cell.", "The values leave out spin–orbit coupling.", "The remaining notes are on the crystal's structure and ground state.", "The gap of a halide in r²SCAN+rVV10 is typically 25 to 35% too narrow, by our tests.", "With spin–orbit coupling a gap in r²SCAN+rVV10 is usually too narrow, so it needn't be nearer the real one than the gap without."], "caution": "Some of these results are doubtful; see the notes after them.", "structure": {"cell": {"a": 5.363, "b": 4.817, "c": 12.336, "beta": 99.04}, "sites": [["Re", "4e", 0.1813, 0.2208, 0.3682], ["O", "4e", 0.2444, 0.0882, 0.9826], ["O", "4e", 0.3432, 0.5716, 0.9024], ["F", "4e", 0.0445, 0.0408, 0.2125], ["F", "4e", 0.1332, 0.6002, 0.1098], ["F", "4e", 0.4038, 0.1199, 0.7883]], "relaxed_in": "r²SCAN+rVV10", "starting_structure": "a calculated one from the Materials Project"}, "values": {"has_imaginary_modes": false, "highest_frequency_cm-1": 1080, "optical_frequencies_at_gamma_cm-1": [37, 46, 46, 49, 67, 88, 88, 98, 98, 101, 123, 130, 131, 137, 139, 148, 159, 161, 169, 169, 173, 208, 210, 212, 222, 222, 230, 257, 259, 277, 281, 281, 287, 295, 297, 306, 328, 331, 336, 342, 344, 360, 360, 362, 366, 411, 411, 417, 418, 428, 428, 468, 508, 677, 678, 684, 687, 700, 710, 712, 719, 1028, 1028, 1028, 1034, 1065, 1075, 1075, 1077], "highest_longitudinal_frequency_at_gamma_cm-1": 1080, "frequencies_at_zone_boundary_cm-1": {"q = (0, 0, 1/2)": [23, 23, 26, 26, 32, 32, 62, 62, 92, 92, 94, 94, 110, 110, 129, 129, 144, 144, 151, 151, 164, 164, 172, 172, 209, 209, 222, 222, 228, 228, 258, 258, 281, 281, 284, 284, 297, 297, 319, 319, 340, 340, 340, 340, 360, 360, 364, 364, 411, 411, 418, 418, 428, 428, 508, 508, 677, 677, 685, 685, 711, 711, 719, 719, 1028, 1028, 1033, 1033, 1075, 1075, 1078, 1078], "q = (1/2, 0, 0)": [33, 36, 40, 44, 49, 55, 56, 62, 86, 89, 90, 96, 120, 122, 122, 124, 142, 144, 150, 150, 157, 159, 164, 171, 212, 213, 218, 225, 225, 230, 262, 264, 274, 275, 284, 285, 300, 301, 319, 326, 333, 336, 339, 343, 360, 360, 361, 362, 412, 414, 415, 415, 427, 428, 482, 485, 683, 684, 687, 703, 706, 706, 732, 733, 1025, 1028, 1030, 1036, 1065, 1072, 1073, 1078], "q = (1/2, 0, 1/2)": [37, 37, 41, 41, 50, 50, 59, 59, 88, 88, 93, 93, 119, 119, 125, 125, 142, 142, 149, 149, 160, 160, 167, 167, 213, 213, 224, 224, 226, 226, 263, 263, 274, 274, 284, 284, 301, 301, 322, 322, 334, 334, 341, 341, 360, 360, 362, 362, 413, 413, 415, 415, 428, 428, 483, 483, 682, 682, 696, 696, 706, 706, 733, 733, 1025, 1025, 1034, 1034, 1067, 1067, 1077, 1077], "q = (0, 1/2, 0)": [46, 46, 55, 55, 63, 63, 67, 67, 95, 95, 105, 105, 117, 117, 124, 124, 140, 140, 150, 150, 165, 165, 168, 168, 219, 219, 230, 230, 244, 244, 245, 245, 274, 274, 279, 279, 312, 312, 317, 317, 335, 335, 342, 342, 361, 361, 363, 363, 409, 409, 414, 414, 452, 452, 456, 456, 678, 678, 681, 681, 706, 706, 711, 711, 1035, 1035, 1051, 1051, 1068, 1068, 1072, 1072], "q = (0, 1/2, 1/2)": [49, 49, 52, 52, 63, 63, 67, 67, 100, 100, 100, 100, 118, 118, 122, 122, 144, 144, 145, 145, 165, 165, 169, 169, 220, 220, 229, 229, 245, 245, 245, 245, 273, 273, 279, 279, 314, 314, 315, 315, 336, 336, 341, 341, 362, 362, 362, 362, 409, 409, 414, 414, 453, 453, 455, 455, 680, 680, 680, 680, 706, 706, 711, 711, 1036, 1036, 1050, 1050, 1069, 1069, 1072, 1072], "q = (1/2, 1/2, 1/2)": [50, 50, 60, 60, 71, 71, 71, 71, 94, 94, 98, 98, 118, 118, 119, 119, 144, 144, 146, 146, 161, 161, 169, 169, 219, 219, 226, 226, 244, 244, 245, 245, 279, 279, 280, 280, 314, 314, 314, 314, 336, 336, 340, 340, 359, 359, 362, 362, 410, 410, 414, 414, 450, 450, 451, 451, 686, 686, 688, 688, 713, 713, 713, 713, 1040, 1040, 1041, 1041, 1068, 1068, 1072, 1072], "q = (1/2, 1/2, 0)": [51, 51, 61, 61, 67, 67, 73, 73, 93, 93, 100, 100, 118, 118, 119, 119, 144, 144, 146, 146, 161, 161, 169, 169, 219, 219, 227, 227, 244, 244, 245, 245, 279, 279, 280, 280, 313, 313, 317, 317, 335, 335, 342, 342, 358, 358, 363, 363, 410, 410, 414, 414, 449, 449, 451, 451, 684, 684, 690, 690, 710, 710, 715, 715, 1040, 1040, 1042, 1042, 1068, 1068, 1072, 1072]}, "dispersion_cm-1": {"(ζ, 0, 0)": {"ζ = 0": [0, 0, 0, 37, 46, 46, 49, 67, 88, 88, 98, 98, 101, 123, 130, 131, 137, 139, 148, 159, 161, 169, 169, 173, 208, 210, 217, 222, 222, 231, 257, 259, 277, 281, 281, 287, 297, 299, 317, 328, 331, 337, 342, 344, 360, 361, 362, 366, 411, 412, 417, 418, 428, 428, 484, 508, 677, 678, 684, 699, 710, 712, 719, 730, 1028, 1029, 1029, 1034, 1071, 1075, 1075, 1077], "ζ = 1/4*": [23, 24, 33, 34, 42, 49, 58, 65, 88, 92, 93, 94, 108, 119, 127, 130, 139, 141, 151, 155, 161, 162, 166, 172, 211, 212, 217, 222, 225, 231, 260, 261, 276, 278, 283, 286, 299, 300, 318, 328, 331, 336, 341, 344, 360, 361, 362, 363, 411, 413, 417, 417, 427, 428, 483, 495, 680, 682, 686, 701, 707, 709, 728, 731, 1026, 1028, 1029, 1035, 1068, 1071, 1074, 1079], "ζ = 1/2": [33, 36, 40, 44, 49, 55, 56, 62, 86, 89, 90, 96, 120, 122, 122, 124, 142, 144, 150, 150, 157, 159, 164, 171, 212, 213, 218, 225, 225, 230, 262, 264, 274, 275, 284, 285, 300, 301, 319, 326, 333, 336, 339, 343, 360, 360, 361, 362, 412, 414, 415, 415, 427, 428, 482, 485, 683, 684, 687, 703, 706, 706, 732, 733, 1025, 1028, 1030, 1036, 1065, 1072, 1073, 1078]}, "(0, ζ, 0)": {"ζ = 0": [0, 0, 0, 37, 46, 47, 49, 67, 88, 89, 98, 98, 104, 123, 130, 131, 139, 147, 148, 161, 169, 169, 170, 173, 210, 212, 221, 222, 231, 252, 259, 269, 277, 281, 286, 287, 295, 297, 306, 329, 331, 336, 342, 344, 360, 360, 362, 366, 411, 411, 417, 418, 428, 453, 468, 508, 677, 682, 684, 687, 700, 710, 719, 719, 1028, 1029, 1034, 1058, 1065, 1075, 1075, 1078], "ζ = 1/4*": [25, 30, 41, 46, 51, 54, 56, 71, 95, 99, 101, 106, 110, 120, 124, 128, 139, 147, 149, 151, 163, 166, 172, 173, 215, 219, 228, 229, 232, 248, 261, 264, 266, 267, 290, 291, 293, 297, 315, 324, 334, 339, 339, 345, 357, 362, 363, 366, 409, 410, 416, 417, 436, 453, 464, 483, 677, 681, 682, 684, 702, 709, 712, 716, 1032, 1032, 1043, 1055, 1066, 1072, 1074, 1075], "ζ = 1/2": [46, 46, 55, 55, 63, 63, 67, 67, 95, 95, 105, 105, 117, 117, 124, 124, 140, 140, 150, 150, 165, 165, 168, 168, 219, 219, 230, 230, 244, 244, 245, 245, 274, 274, 279, 279, 312, 312, 317, 317, 335, 335, 342, 342, 361, 361, 363, 363, 409, 409, 414, 414, 452, 452, 456, 456, 678, 678, 681, 681, 706, 706, 711, 711, 1035, 1035, 1051, 1051, 1068, 1068, 1072, 1072]}, "(0, 0, ζ)": {"ζ = 0": [0, 0, 0, 37, 46, 46, 49, 67, 88, 88, 98, 98, 101, 123, 130, 131, 137, 140, 148, 159, 161, 169, 169, 173, 208, 210, 222, 222, 225, 231, 257, 259, 281, 281, 281, 287, 297, 297, 313, 328, 331, 339, 342, 344, 360, 361, 362, 366, 411, 412, 417, 418, 428, 428, 508, 508, 677, 678, 684, 687, 710, 712, 719, 720, 1028, 1029, 1032, 1034, 1075, 1075, 1077, 1078], "ζ = 1/4*": [12, 13, 16, 34, 35, 44, 55, 66, 90, 90, 96, 97, 105, 118, 130, 130, 140, 144, 147, 157, 162, 166, 171, 173, 209, 210, 222, 222, 226, 230, 257, 259, 281, 281, 282, 286, 297, 297, 315, 324, 335, 339, 341, 343, 360, 360, 363, 365, 411, 412, 417, 418, 428, 428, 508, 508, 677, 678, 684, 686, 710, 712, 719, 720, 1028, 1028, 1032, 1034, 1075, 1075, 1078, 1078], "ζ = 1/2": [23, 23, 26, 26, 32, 32, 62, 62, 92, 92, 94, 94, 110, 110, 129, 129, 144, 144, 151, 151, 164, 164, 172, 172, 209, 209, 222, 222, 228, 228, 258, 258, 281, 281, 284, 284, 297, 297, 319, 319, 340, 340, 340, 340, 360, 360, 364, 364, 411, 411, 418, 418, 428, 428, 508, 508, 677, 677, 685, 685, 711, 711, 719, 719, 1028, 1028, 1033, 1033, 1075, 1075, 1078, 1078]}}, "density_of_states": {"bin_width_cm-1": 100, "percent_of_modes": [15, 18, 18, 15, 11, 0, 5, 6, 0, 0, 11]}, "mean_frequency_cm-1": 376, "mean_frequency_by_element_cm-1": {"Re": 201, "O": 507, "F": 346}, "debye_temperature_of_the_mean_frequency_K": 721, "widest_gap_cm-1": 283, "branch_groups": [{"branches": 8, "range_cm-1": [0, 77], "kinetic_energy_percent": {"Re": 66, "F": 20, "O": 14}}, {"branches": 16, "range_cm-1": [86, 174], "kinetic_energy_percent": {"F": 47, "O": 33, "Re": 20}}, {"branches": 20, "range_cm-1": [208, 347], "kinetic_energy_percent": {"F": 64, "O": 27}}, {"branches": 4, "range_cm-1": [357, 366], "kinetic_energy_percent": {"F": 72, "O": 27}}, {"branches": 4, "range_cm-1": [409, 418], "kinetic_energy_percent": {"O": 89}}, {"branches": 4, "range_cm-1": [427, 518], "kinetic_energy_percent": {"F": 94}}, {"branches": 8, "range_cm-1": [677, 742], "kinetic_energy_percent": {"F": 91}}, {"branches": 4, "range_cm-1": [1025, 1058], "kinetic_energy_percent": {"O": 90}}, {"branches": 4, "range_cm-1": [1065, 1080], "kinetic_energy_percent": {"O": 94}}], "zero_point_energy_meV_per_atom": 69.9, "vibrational_free_energy_meV_per_atom": {"50 K": 69, "100 K": 67, "200 K": 54, "298 K": 34, "600 K": -63, "1000 K": -245}, "vibrational_entropy_J_per_K_mol_atoms": {"50 K": 2.9, "100 K": 7.5, "200 K": 16.2, "298 K": 23.0, "600 K": 37.6, "1000 K": 49.6}, "isochoric_heat_capacity_J_per_K_mol_atoms": {"50 K": 4.5, "100 K": 9.4, "200 K": 15.5, "298 K": 18.7, "600 K": 22.6, "1000 K": 24.0}, "isochoric_specific_heat_at_298_K_J_per_g_K": 0.408, "mean_on_site_force_constant_N_per_m": {"Re": 1162, "O": 377, "F": 183}, "rms_displacement_along_one_axis_at_298_K_Å": {"Re": 0.112, "O": 0.145, "F": 0.14}, "rms_displacement_along_one_axis_at_0_K_Å": {"Re": 0.034, "O": 0.066, "F": 0.065}, "rms_displacement_by_axis_at_298_K_Å": {"Re": {"a": 0.121, "b": 0.104, "c": 0.114}, "O": {"a": 0.162, "b": 0.13, "c": 0.146}, "F": {"a": 0.136, "b": 0.143, "c": 0.14}}}, "ground_state": {"method": "r²SCAN+rVV10", "program": "dft", "energy_above_hull_meV_per_atom": 0, "magnetic_order": "none"}, "notes_on_the_results": {"notes": ["The zone's boundary is listed only where a wave doubles the cell. The softest mode there has 67% of its kinetic energy on Re, 22% on F and 11% on O.", "The displacements are rough, since they rest on long waves that slide layers, chains or molecules past one another."]}, "run_times": {"this_property": ["r²SCAN+rVV10 single point, 165 runs: from 9 s (24 atoms, 64 k-points) to 29 s (48 atoms, 32 k-points) on 16 vCPUs (AMD EPYC), summing to 57 min.", "r²SCAN DFPT permittivity and Born charges with their ground state (24 atoms, 32 k-points, further k-points of its own for the field's response): 14 s on 16 vCPUs (AMD EPYC).", "phonopy, phonon spectrum and thermal properties from given force constants (24 atoms): 7 s on 4 vCPUs (AMD EPYC).", "phonopy, phonon density of states from given force constants (24 atoms): 4 s on 4 vCPUs (AMD EPYC).", "phonopy, phonon dispersion from given force constants (24 atoms): 2 s on 4 vCPUs (AMD EPYC).", "Together these used 15 vCPU-hours."]}}